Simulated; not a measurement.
{"formula": "C7H5N3O6", "space_group": "P-1", "property": "Bader charges", "method": {"name": "r²SCAN+rVV10, with Bader's analysis of the density", "program": "our DFT code", "known_error": "In our tests on over 100 crystals, our DFT code's and VASP's mean charges of an element differed by 0.01 e in the median, and by about 0.3 e at most, in perchlorates, where our DFT code's match a calculation with all the electrons."}, "notes": ["Sites are numbered by element in the order of the structure's list, and are given only where an element's atoms differ by 0.05 e or more.", "A Bader charge is not an oxidation state: in a salt it's usually smaller, and in an alloy it also counts how the atoms share the space.", "Our own script averages the atoms' charges, and gives any maximum of the density on a bond between two like atoms of a non-metal or metalloid to those atoms.", "The remaining notes are on the crystal's structure and ground state.", "In a crystal of molecules, the gap in r²SCAN+rVV10 was typically 35 to 45% narrower than by G₀W₀ in our tests."], "structure": {"cell": {"a": 7.724, "b": 8.078, "c": 8.551, "alpha": 82.75, "beta": 63.09, "gamma": 62.12}, "sites": [["C", "2i", 0.0408, 0.2582, 0.2056], ["C", "2i", 0.0265, 0.2552, 0.9265], ["C", "2i", 0.0716, 0.7248, 0.8906], ["C", "2i", 0.0536, 0.7406, 0.5989], ["C", "2i", 0.2566, 0.2289, 0.1081], ["C", "2i", 0.2417, 0.2251, 0.8348], ["C", "2i", 0.3562, 0.2143, 0.9257], ["H", "2i", -0.0784, 0.8303, 0.5639], ["H", "2i", 0.1322, 0.5986, 0.5345], ["H", "2i", 0.1763, 0.7899, 0.5465], ["H", "2i", 0.3469, 0.2181, 0.1788], ["H", "2i", 0.5219, 0.1959, 0.8515], ["O", "2i", 0.0368, 0.8897, 0.2419], ["O", "2i", 0.2606, 0.5944, 0.1451], ["O", "2i", 0.2318, 0.2837, 0.5686], ["O", "2i", 0.3435, 0.8009, 0.8402], ["O", "2i", 0.4257, 0.5625, 0.6796], ["O", "2i", 0.4509, 0.8765, 0.4314], ["N", "2i", 0.0994, 0.742, 0.1631], ["N", "2i", 0.2989, 0.6934, 0.7958], ["N", "2i", 0.349, 0.2094, 0.6427]], "relaxed_in": "r²SCAN+rVV10", "starting_structure": "a measured one from the Crystallography Open Database"}, "values": {"mean_charges_e": {"C": 0.14, "H": 0.1, "O": -0.45, "N": 0.42}, "charges_of_unlike_sites_e": {"C1": 0.06, "C2": 0.28, "C3": 0.28, "C4": -0.01, "C5": 0.02, "C6": 0.31, "C7": 0.03, "H1": 0.07, "H2": 0.1, "H3": 0.07, "H4": 0.14, "H5": 0.14, "N1": 0.45, "N2": 0.41, "N3": 0.39}, "mean_basin_volumes_Å3": {"C": 9.4, "H": 5.9, "O": 15.6, "N": 6.5}}, "ground_state": {"method": "r²SCAN+rVV10", "program": "our DFT code", "energy_above_hull_meV_per_atom": 670, "magnetic_order": "none"}, "notes_on_the_results": {"notes": ["The remaining notes are on the crystal's structure and ground state.", "Its volume ends 9% smaller than in the measured structure from which it began. The calculation leaves out thermal and zero-point expansion."]}, "run_times": {"this_property": ["Our DFT code, r²SCAN+rVV10 single point with Bader charges (42 atoms, 120 k-points): 34 s on 16 vCPUs (AMD EPYC)."]}}